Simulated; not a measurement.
{"formula": "LiCaUF8", "space_group": "I-4", "property": "surface energy and band edges", "of": {"face": "(1 1 2)", "terminations": ["F, with F at 0.08 Å and F at 0.23 Å beneath it as cut", "F, with F at 0.29 Å and F at 0.46 Å beneath it as cut"]}, "method": {"name": "r²SCAN+U (U = 1 eV on uranium) on a slab, with HSE06 for the band edges that are marked so", "program": "dft", "known_error": "Magnets with a gap are untested, and on ten faces of other crystals ionisation energies were on average 0.8 eV too low in r²SCAN and 0.4 eV off in HSE06, and up to 1.7 and 1.1 too low. No slab in those tests had a U."}, "notes": ["The slab was started in the crystal's magnetic order, and no other was tried at the face.", "The moments are sizes, for each element's outermost atoms, however deep those lie. Each is within a sphere whose radius is about 0.4 of its atom's shortest bond, so a change in that bond at the face changes the value by that alone.", "The cut breaks 4.1 Ca–F (2.29 to 2.42 Å), 4.1 U–F (2.17 to 2.22 Å) and 2.1 Li–F (1.90 Å) bonds per nm², for the two new faces together.", "The slab's two sides differ, so its energy and stress are their means, and any pair of numbers is in the order of the terminations.", "The slab is bare and stoichiometric. A learned potential (PET-OMat) chose its cut and starting positions, from which r²SCAN+U relaxed it, with its middle held. A reconstruction may have been missed.", "The remaining notes are on the crystal's structure and ground state.", "The ground state's moments on uranium are the spins alone, without the orbital moments that spin–orbit coupling brings. The real moments on uranium, and their order, may be quite different, or they may vanish.", "In our tests on UO₂, CeO₂ and CeF₃, the gap in r²SCAN+U was about 1 to 3 eV too narrow (against the measured gaps in Chen and Kaltsoyannis, J. Phys. Chem. C 126, 11426, 2022; Lukens et al., Chemical Science, 2023; and Itoh et al., Journal of Luminescence, 2009).", "With spin–orbit coupling a gap in r²SCAN+U is usually too narrow, so it needn't be nearer the real one than the gap without.", "r²SCAN+U can choose the wrong magnetic order, or give one to a crystal that really has none."], "caution": "Some of these results are doubtful; see the notes after them.", "values": {"mean_surface_energy_J_per_m2": 0.43, "ionisation_energy_eV": [7.86, 8.15], "electron_affinity_eV": [6.09, 6.38], "ionisation_energy_hse06_eV": [9.0, 9.27], "electron_affinity_hse06_eV": [5.51, 5.79], "mean_tensile_surface_stress_averaged_over_directions_N_per_m": 0.3, "outer_atoms_move_out_from_slab_middle_A": [{"F": 0.02}, {"F": 0.61}], "moment_within_spheres_of_topmost_atoms_μB": [{"U": 0.84}, {"U": 0.84}], "their_moment_within_spheres_in_the_crystal_μB": [{"U": 0.87}, {"U": 0.87}]}, "structure": {"cell": {"a": 5.246, "c": 10.842}, "sites": [["Li", "2a", 0, 0, 0], ["Ca", "2c", 0, 0.5, 0.25], ["U", "2b", 0, 0, 0.5], ["F", "8g", 0.1654, 0.2027, 0.6556], ["F", "8g", 0.1743, 0.722, 0.0738]], "relaxed_in": "r²SCAN+U (U = 1 eV on uranium)", "starting_structure": "a calculated one from the Materials Project", "slab": {"atoms": 66, "thickness_A": 18.4, "surface_cell": {"a": 6.57, "b": 7.42, "gamma": 90.0}}}, "ground_state": {"method": "r²SCAN+U", "program": "dft", "energy_above_hull_meV_per_atom": 56, "magnetic_order": "ferromagnetic", "kind_of_order_is_decided_in_this_method": false}, "notes_on_the_results": {"notes": ["Relaxing forms new Li–F bonds of 1.77 Å in place of severed ones.", "It moves F atoms by up to 1.3 Å, so the values are of a face that has rearranged, and may no longer end as it was cut.", "In HSE06 the crystal and the slab may have their open shells in different states, so its band edges are less sure.", "In the slab's middle, the orbitals that have a U started from the crystal's own filling. Near its faces they went on from a thinner slab's, which had started from that too. The free atoms were slightly shaken. Some or all of the outer uranium ions ended in another filling than the crystal's. The outer ions' other fillings weren't searched, and one may lie lower.", "The values leave out spin–orbit coupling, which takes the crystal's gap from 1.77 to 1.57 eV, and can move both band edges.", "Another cut of this face gives 0.32 J/m², as the mean of its two sides.", "The remaining notes are on the crystal's structure and ground state.", "The magnetic order is undecided, since the lowest states are too close to rank with confidence."]}, "run_times": {"this_property": ["The learned potential PET-OMat, first guess at the structure, which DFT may not use (11 atoms): 12 s on 4 vCPUs (AMD EPYC).", "The learned potential PET-OMat, screening and relaxations of candidate slabs, 3 runs (at most 96 atoms): from 98 s (1 face) to 5.2 min (12 faces) on 16 vCPUs (Intel Xeon), summing to 8.8 min.", "r²SCAN+U single point, 3 runs (spin-polarised, cell with vacuum): from 13 min (55 atoms, 16 k-points) to 22 min (66 atoms, 12 k-points) on 32 vCPUs, summing to 49 min.", "r²SCAN+U single point, 3 runs (11 atoms, spin-polarised): from 41 s (112 k-points) to 54 s (96 k-points) on 4 vCPUs (AMD EPYC), summing to 2.4 min.", "r²SCAN+U single point, 17 runs (spin-polarised, cell with vacuum): from 23 s (33 atoms, 6 k-points) to 7.9 min (66 atoms, 12 k-points) on 16 vCPUs (AMD EPYC), summing to 45 min.", "r²SCAN+U relaxation in a fixed cell, 13 runs (spin-polarised): from 96 s (11 atoms, 96 k-points, 6 steps) to 42 min (66 atoms, 9 k-points, cell with vacuum, 13 steps) on 16 vCPUs (AMD EPYC), summing to 3.9 h.", "r²SCAN+U single point with band energies, 5 runs (spin-polarised, cell with vacuum): from 7.9 min (55 atoms, 16 k-points, bands at 29 k-points) to 11 min (66 atoms, 12 k-points, bands at 20 k-points) on 16 vCPUs (AMD EPYC), summing to 47 min.", "r²SCAN+U single point with band energies (11 atoms, 4×4×4 k-mesh, bands at 1 k-point, spin-polarised): 19 s on 4 vCPUs (AMD EPYC).", "HSE06 single point, 7 runs (spin-polarised): from 44 s (11 atoms, 4×4×4 k-mesh) to 42 min (44 atoms, 4 k-points, cell with vacuum) on 16 vCPUs, summing to 2.1 h.", "PBEsol+U single point, 2 runs (11 atoms, 16 k-points, spin-polarised): 4 to 5 s each on 4 vCPUs (Intel Xeon).", "PBEsol+U search for the lowest filling of the orbitals (11 atoms, 16 k-points, spin-polarised, light settings): 12 s on 4 vCPUs (Intel Xeon).", "r²SCAN+U single point, with its SCF unconverged (66 atoms, 12 k-points, spin-polarised, cell with vacuum): 15 min on 16 vCPUs (AMD EPYC).", "Together these used 154 vCPU-hours.", "These runs were for 5 cuts of its faces together."]}}